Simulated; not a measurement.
{"formula": "Ni2AuGa2", "space_group": "P4/mbm", "property": "plasma frequency and Fermi velocity", "method": {"name": "r²SCAN", "program": "The DFT code and BoltzTraP2 26.3.1", "known_error": "In our tests on 28 metals, its plasma frequencies missed the measured ones by 13% in the median and were mostly too high, most of all in the magnets Fe and FeSn, at 1.7 and 2.6 times the measured."}, "notes": ["BoltzTraP2 interpolated the bands from 396 irreducible k-points. The sums over the Fermi surface are at 300 K, without spin–orbit coupling. The plasma frequency is Drude's, unscreened. All electrons are taken to have one mean free path λ, which isn't calculated. Correlations that make electrons heavier are left out."], "structure": {"cell": {"a": 6.931, "c": 2.767}, "sites": [["Ni", "4g", 0.1331, 0.6331, 0], ["Au", "2a", 0, 0, 0], ["Ga", "4h", 0.3374, 0.8374, 0.5]], "relaxed_in": "r²SCAN", "starting_structure": "a calculated one from the Alexandria database"}, "values": {"plasma_frequency_eV": 5.16, "rms_fermi_velocity_1e5_m_per_s": 5.86, "resistivity_times_mean_free_path_1e-16_ohm_m2": 12.3, "lowest_plasma_frequency_eV": 4.85, "highest_plasma_frequency_eV": 5.72, "resistivity_times_mean_free_path_along_best_axis_1e-16_ohm_m2": 7.99, "resistivity_times_mean_free_path_along_worst_axis_1e-16_ohm_m2": 17.0}, "ground_state": {"method": "r²SCAN", "program": "dft", "energy_above_hull_meV_per_atom": 66, "magnetic_order": "none"}, "notes_on_the_results": {"notes": ["The plasma frequency is 4.85 eV in the ab plane and 5.72 along c, with a root mean square of 5.16. On their own k-mesh, these sums have 0.39 states per eV and atom at the Fermi level.", "The resistivity times λ is 17.0 × 10⁻¹⁶ Ω m² in the ab plane and 7.99 along c, with a harmonic mean of 12.3."]}, "run_times": {"this_property": ["r²SCAN single point with band energies (10 atoms, 350 k-points, bands at 72 k-points): 52 s on 4 vCPUs (Intel Xeon).", "r²SCAN single point with band energies, 4 runs (10 atoms, 350 k-points): from 7 s (bands at 165 k-points) to 20 s (bands at 320 k-points) on 16 vCPUs (AMD EPYC), summing to 57 s.", "BoltzTraP2, band interpolation and Boltzmann transport, 3 runs (10 atoms, 7 bands): from 9 s (165 irreducible k-points) to 11 s (72 irreducible k-points) on 4 vCPUs (Intel Xeon), summing to 30 s.", "Together these used 21 vCPU-minutes."]}}